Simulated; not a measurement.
{"formula": "Fe5Al8", "space_group": "I-43m", "property": "barrier to an atom's migration", "of": {"atom": "Al", "mechanism": "interstitial", "path": "the easiest"}, "method": {"name": "a search for hops in the learned potential PET-OMat, which gave no path to be calculated in r²SCAN", "program": "UPET 0.3.1 and ASE 3.30", "known_error": "For self-interstitials in our tests, plain r²SCAN was within 0.06 eV of the measured barrier in four pure metals, and 0.8 eV above it in platinum."}, "notes": ["Within one search, any second potential only recalculates the energies, with no atom moved, and its figures aren't given here.", "The remaining notes are on the crystal's structure and ground state.", "r²SCAN puts the magnetic metals Cr, Fe and Co too low in energy beside many of their compounds, so one that has been made can seem unstable, most of all where that element is among its competing phases.", "r²SCAN can give a metal moments that are too large, or that the real one lacks, and can choose the wrong order."], "structure": {"cell": {"a": 8.81}, "sites": [["Fe", "8c", 0.1688, 0.1688, 0.1688], ["Fe", "12e", 0.3593, 0, 0], ["Al", "8c", 0.3944, 0.3944, 0.3944], ["Al", "24g", 0.1893, 0.1893, 0.4621]], "relaxed_in": "r²SCAN", "starting_structure": "a calculated one from the Materials Project"}, "values": {"barrier_eV": null}, "ground_state": {"method": "r²SCAN", "program": "dft", "energy_above_hull_meV_per_atom": 44, "magnetic_order": "antiferromagnetic"}, "notes_on_the_results": {"notes": ["No barrier is given, since in the learned potential PET-OMat the atoms round the interstitial rearrange too far for it to be followed from site to site, which can be a sign that the crystal itself is unstable. That rests on structures that the potential relaxed and DFT didn't."]}, "run_times": {"this_property": ["The learned potential PET-OMat, relaxations and nudged elastic bands for an interstitial's hops, unfinished (53 atoms): 86 s on 16 vCPUs (AMD EPYC)."]}}